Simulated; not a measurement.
{"formula": "SrMgZn", "space_group": "P2_1/c", "property": "orbital make-up of the electronic states", "method": {"name": "r²SCAN, with Löwdin's projections of the states", "program": "our DFT code", "known_error": "In our tests on 61 crystals, our DFT code and VASP agreed within 0.05 eV on a centre and 1 point on a share nine times in ten, but another choice of orbitals often changes a share by 10 to 60% of itself, and typically moves a centre by 0.1 eV, or by 0.3 for an early metal's d and 0.7 for a metal's p."}, "notes": ["Our DFT code projects the states on free atoms' orbitals, made orthogonal by Löwdin's method, and our own script averages over energy, so counts and shares are approximate.", "A shell's centre is the mean energy of the middle 80% of its filled states, over all its element's atoms, and its marks are the means around their 10% and 90% points. Its count includes its share of the bonds, so a formally empty shell has one too.", "In our tests against measurement (in arXiv:1505.05245 and arXiv:2007.11150), r²SCAN put the d states of Zn and Cd 1.6 to 3.2 eV too high.", "Energies are from the Fermi level, and states are counted down to −17 eV. A shell may have gaps between its marks, so its centre is a mean and needn't be a level. Weight in a distant band can pull a mark far out, and the centre too.", "Densities of states are of both spins, and are converged to about 5%, except beside narrow peaks and in dips. Those at the Fermi level are averaged over about 0.1 eV, so beside a steep edge they take in its tail.", "The empty d shell of Sr is projected on for the shares, and not for the counts.", "The d shell of Sr is wide enough to take in part of the neighbours' states, so its weight at the Fermi level can be too high."], "caution": "Some of these results are doubtful; see the notes after them.", "values": {"filled_shells": {"Zn 3d": {"electrons_per_atom": 10.0, "centre_eV": -7.32, "lower_mark_eV": -7.5, "upper_mark_eV": -7.2}}, "states_at_the_fermi_level_per_eV_per_atom": 0.64, "mean_states_per_eV_per_atom_in_ranges_from_the_fermi_level": {"−1.5 to 0 eV": 0.5, "−0.3 to 0 eV": 0.65, "0 to 0.3 eV": 0.66, "0 to 1.5 eV": 0.66}, "shares_at_the_fermi_level_percent": {"Sr 4d": 47, "the rest": 53}, "states_at_the_fermi_level_per_eV_per_atom_of_its_element": {"Sr 4d": 0.9, "Zn 3d": 0.005}}, "structure": {"cell": {"a": 6.887, "b": 6.092, "c": 8.602, "beta": 111.53}, "sites": [["Sr", "4e", 0.1756, 0.1079, 0.3715], ["Mg", "4e", 0.416, 0.6064, 0.303], ["Zn", "4e", 0.188, 0.6016, 0.5281]], "relaxed_in": "r²SCAN", "starting_structure": "a calculated one from the Alexandria database"}, "ground_state": {"method": "r²SCAN", "program": "our DFT code", "energy_above_hull_meV_per_atom": 25, "magnetic_order": "none"}, "notes_on_the_results": {"notes": ["Within 1.5 eV of the Fermi level the density of states, per eV and atom and averaged over about 0.1 eV, is highest (0.86) at +1.10 eV. Within 1.5 eV of the Fermi level it is lowest (0.33) at the lower end of that range.", "The rest of the states lies in shells that aren't named, such as most elements' outer s, or in no orbital, as between the atoms. At the Fermi level it is so large that the named shells are a poor description. Most metals' empty p shells aren't projected on, so their neighbours' counts and shares take in part of that weight.", "The remaining notes are on the crystal's structure and ground state.", "Another structure of this formula, one built by analogy with a form of SrMgPt, in space group P4/nmm, lies 20 meV per atom below the crystal."]}, "run_times": {"this_property": ["Our DFT code, r²SCAN single point with density of states, 2 runs (12 atoms, 180 k-points, 880-point k-mesh for the density of states): 54 to 70 s each on 16 vCPUs (Intel Xeon).", "Of these, the runs added for the analysis of the shells (methods run: r²SCAN) used 14 vCPU-minutes.", "Of these, the runs added for the analysis of the Fermi level (methods run: r²SCAN) used 19 vCPU-minutes.", "A calculation may also rest on runs that weren't added for it."]}}